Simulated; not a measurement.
{"formula": "Tl2Hg2UI6", "space_group": "C2/m", "property": "relaxed structure and formation energy", "method": {"name": "r²SCAN+rVV10", "program": "dft", "known_error": "On compounds of Pa to Cm in our tests, with or without rVV10, it missed over 50 measured formation enthalpies by 0.07 to 0.08 eV per atom and 147 volumes by 2.2% on average. Its competing phases and elements may have used any of our builds. Put on one zero, their energies agreed within 0.13 meV per atom in nine of ten, but about one magnetic run in fifty ended in another state."}, "notes": ["The values with spin–orbit coupling rest on a further run, with no atom moved and the spins started along c. All the others leave it out. With Pa to Cm we haven't tested the coupling's effect on the formation energy against measurement, and it can differ much between functionals and between programs.", "The hull is built from a list of measured and predicted phases of these elements, in the same method. Most of those were relaxed by a learned potential and then loosely by DFT, which in a few left the potential's cell as it was.", "In our tests the cohesive energies of Th to Cm missed by up to 1 eV per atom.", "Without spin–orbit coupling, which lowers free atoms of Tl, Pb, Bi and Po, the cohesive energy is too high.", "A label such as I1 counts that element's sites, in the structure's order.", "Our list of phases has no other structure of this formula, so none was compared.", "A partly filled 5f shell has several states in r²SCAN, and a calculation can end in one that is up to 0.1 eV per atom above the lowest, with another gap and another ranking of the magnetic orders.", "The moments on uranium are the spins alone, without the orbital moment, which opposes the spin and is usually as large or larger. The real moments on uranium, and their order, may be quite different, or they may vanish.", "Uranium has no stable isotope, so this crystal is radioactive.", "r²SCAN+rVV10 can choose the wrong magnetic order, or give one to a crystal that really has none."], "caution": "Some of these results are doubtful; see the notes after them.", "structure": {"cell": {"a": 7.689, "b": 15.975, "c": 8.709, "beta": 119.07}, "sites": [["Tl", "4g", 0, 0.3218, 0], ["Hg", "4h", 0, 0.1792, 0.5], ["U", "2a", 0, 0, 0], ["I", "4i", 0.2204, 0, 0.7915], ["I", "8j", 0.2694, 0.1339, 0.241]], "relaxed_in": "r²SCAN+rVV10", "before_relaxation": {"source": "a calculated one from the Alexandria database", "space_group": "C2/m", "cell": {"a": 8.411, "b": 14.946, "c": 9.827, "beta": 109.73}, "sites": [["Tl", "4g", 0, 0.3314, 0], ["Hg", "4h", 0, 0.1858, 0.5], ["U", "2a", 0, 0, 0], ["I", "4i", 0.2204, 0, 0.8119], ["I", "8j", 0.2195, 0.1422, 0.1925]]}}, "values": {"formation_energy_eV_per_atom": -0.679, "energy_above_hull_meV_per_atom": 108, "cohesive_energy_eV_per_atom": 2.58, "band_gap_eV": 0.8, "gap_is_direct": false, "least_direct_gap_eV": 0.84, "density_g_per_cm3": 6.43, "volume_Å3_per_atom": 42.5, "magnetic_order": "antiferromagnetic", "kind_of_order_is_decided_in_this_method": true, "net_moment_μB_per_formula_unit": 0.0, "formation_energy_with_spin_orbit_eV_per_atom": -0.63, "band_gap_with_spin_orbit_eV": 0.77, "dimensions_of_bonding": 3, "is_polar": false, "nearest_neighbours_Å": {"U–I": 3.01, "Tl–I": 3.42, "Hg–I": 3.64}, "neighbours": {"Tl": "6 I (2 at 3.42, 2 at 3.50 and 2 at 3.67 Å)", "Hg": "6 I (2 at 3.64, 2 at 3.65 and 2 at 3.80 Å)", "U": "6 I (4 at 3.01 and 2 at 3.03 Å) [UI₆ octahedron]", "I1": "1 U at 3.03 Å, 2 Tl at 3.50 Å and 2 Hg at 3.65 Å", "I2": "1 U at 3.01 Å, 2 Tl at 3.42 and 3.67 Å and 2 Hg at 3.64 and 3.80 Å"}, "lowest_mixture_of_other_formulas": [{"formula": "Tl2UI5", "space_group": "Pnma", "share_of_atoms": 0.727, "formation_energy_eV_per_atom": -1.009, "structure_is_from": "Alexandria"}, {"formula": "HgI", "space_group": "I4/mmm", "share_of_atoms": 0.182, "formation_energy_eV_per_atom": -0.295, "structure_is_from": "the Materials Project"}, {"formula": "Hg", "share_of_atoms": 0.091}], "energy_above_that_mixture_meV_per_atom": 108}, "notes_on_the_results": {"notes": ["DFT reaches this structure both by itself and after a learned potential has taken the relaxation's first steps. No distortion of lower symmetry was looked for, except any that an order of spins or orbitals brings, so the crystal may be unstable against one.", "The crystal's relaxation moved far from the starting structure.", "Through its 6 I, Tl shares edges with 3 Tl, 4 Hg and 3 U, and corners with 4 Hg. Through its 6 I, Hg shares edges with 4 Tl, 3 Hg and 2 U, and corners with 4 Tl and 2 U. Through its 6 I, U shares edges with 6 Tl and 4 Hg, and corners with 4 Hg.", "The crystal's strongest bonds, judged by their lengths, formed layers before its relaxation, and now form a three-dimensional network. A bond that joins them, Hg–I, has shortened from 4.06 to 3.64 Å.", "The formation energy is relative to hcp Tl, solid Hg, α-U and solid I₂.", "The spins lie 7.7 Å or more apart and hardly couple, so they would be paramagnetic at all but the lowest temperatures.", "Its gap is called direct or indirect in the zone of the magnetic cell, which is twice as large as the crystal's primitive cell and folds its bands. r²SCAN puts the filled 5f levels of uranium too high and the empty ones too low, so the real gap may be much wider than r²SCAN's, as it was by 1.5 to 2 eV in our tests of three dioxides.", "Spin–orbit coupling changes the gap by at most a third, and on average narrows the direct gaps by under a third of the least one, so the bands are taken not to be inverted by it. Its band edges weren't searched for again with spin–orbit coupling, so its gap with that may be too wide."]}, "run_times": {"relaxation_and_ground_state": ["The learned potential PET-OMat, first guess at the structure, which DFT may not use (11 atoms): 10 s on 4 vCPUs (AMD EPYC).", "r²SCAN+rVV10 single point, 2 runs (11 atoms): 33 s (48 k-points, light settings) and 75 s (18 k-points, spin-polarised) on 4 vCPUs (Intel Xeon).", "r²SCAN+rVV10 single point, 17 runs (spin-polarised): from 7 s (11 atoms, 48 k-points, light settings) to 1.9 min (11 atoms, 160 k-points) on 16 vCPUs, summing to 9.2 min.", "r²SCAN+rVV10 relaxation, 7 runs (spin-polarised): from 1.9 min (11 atoms, 3×3×3 k-mesh, 2 steps) to 24 min (11 atoms, 18 k-points, 21 steps) on 16 vCPUs, summing to 49 min.", "r²SCAN+rVV10 single point with band energies, 3 runs (22 atoms, spin-polarised): from 41 s (48 k-points, bands at 36 k-points) to 65 s (18 k-points, bands at 13 k-points) on 16 vCPUs, summing to 2.8 min.", "r²SCAN+rVV10+SOC single point with band energies (22 atoms, 18 k-points, bands at 13 k-points): 6.6 min on 16 vCPUs (Intel Xeon).", "Together these used 18 vCPU-hours."]}}